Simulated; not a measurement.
{"material": "amorphous SiO₂/largely crystalline HfO₂ with an oxide layer of 75% La and 25% Nb", "family": "dipole layers between amorphous silica and largely crystalline hafnia", "design": {"dopant": "Nb", "codopant": "La", "share": 75}, "added_cations_1e14_per_cm2": {"La": 5.44, "Nb": 1.81}, "method": "Learned potentials made this structure. NEP89 quenched the two films, and PET-MAD relaxed them, and then, with every mass set to 25 u, melted the middle of the stack at 5000 K, held it at 3200 K for 4.5 ps, cooled it to 1400 K in 9 ps and then to 100 K, and relaxed it. r²SCAN at 500 eV (PAW, Γ point, dipole correction) then relaxed it for up to 12 steps, towards 0.12 eV/Å. Atoms tagged 0 stayed where the potentials put them, and those tagged 2 moved as one body. The undoped stacks' and crystalline oxides' values were calculated beforehand in the DFT code, with the same PAW files. A threshold shift is the vacuum step of a blank, which is the same stack with a layer of HfO₂, less this stack's.", "check_against_measurements": "This method missed its check: for six elements, differences between mean shifts were 0.32 V off, where 0.25 was allowed and predicting no change gives 0.44. That supports a large change's direction, and not its size. The other quantities are unchecked. No measured shift was compared for Nb.", "limits": "There is no silicon channel, gate metal or fixed charge, and the layer was put at the interface by hand. The potentials have no explicit long-range electrostatics. PET-MAD's energies favour large dipoles more than r²SCAN's do, so it probably exaggerates differences between layers. The slab's free faces can set its gap. The melt's height is fixed by an assumed volume for each oxide, which the added thickness mostly repeats.", "note": "This is one small glass. Its step scatters from glass to glass by 0.6 to 1.2 V, depending on the layer, so only the mean of many is a prediction. A state's shares are as the DFT code divides it among the atoms, and another division would give other shares.", "zero_of_the_shifts": "The blank only adds HfO₂ to HfO₂, which should shift nothing, yet its vacuum step lies 0.26 ± 0.05 V from that of the stack with no layer, for an unknown cause. So the zero of these shifts is unsure by about that much, and those from the blank were mostly more negative than the measured ones.", "threshold_shift_of_all_cells_V": {"mean": -0.548, "standard_error": 0.065, "cells": 128, "mean_from_the_stack_with_no_layer": -0.283}, "r2SCAN": {"vacuum_step_hafnia_less_silica_eV": -0.992, "slab_gap_eV": 3.382, "highest_filled_state_shares": {"O": 0.94, "Si": 0.02, "Hf": 0.01, "Nb": 0.0, "La": 0.03}, "lowest_empty_state_shares": {"O": 0.33, "Si": 0.02, "Hf": 0.0, "Nb": 0.6, "La": 0.05}, "threshold_shift_V": -0.913, "largest_force_left_eV_per_angstrom": 0.09, "dopants": {"La": {"effective_coordination_number": 4.98, "oxygen_bond_angstrom": 2.419, "share_of_its_oxygens_on_Si": 0.56, "share_of_its_oxygens_on_Hf": 0.56}, "Nb": {"effective_coordination_number": 4.42, "oxygen_bond_angstrom": 1.912, "share_of_its_oxygens_on_Si": 0.8, "share_of_its_oxygens_on_Hf": 0.0}}, "Si_O_Si_bridges": 37, "oxygens_on_one_Si": 21, "O_O_bonds": 0}, "structure_from_the_learned_potentials": {"cell_angstrom": [10.5, 10.5, 30.0], "elements": "O O O O O Si O Si O O O O Si O Si O Si O Si O O O O Si O Si Si Si O Si O O O Si O Si Si O Si Si O O Si O O Si O Si O O O O O O O Si Si O O O O Si O O O O O O Si O O Si O Hf O O O O Hf Hf O O Hf O O Hf O O Hf O Hf O O O O O Hf O Hf O O O O O O O Hf O O O Hf Hf Hf O O Hf O Hf Hf O O O Hf Hf Hf O O O O O O Hf Hf Hf O O Hf O O O O O O Hf O O Nb La O Nb O O O La La O La O O O La La O O O O", "tags": "0001011101010110011000000001011011100000001011011100110001011111101111011222212112112211212122221211222212212112211212122211112221121112111112121111111111111111111111", "positions_angstrom": [[1.98, 3.914, 8.13], [7.871, 2.614, 8.248], [5.545, 5.747, 6.752], [5.558, 8.231, 10.681], [4.013, 0.08, 6.172], [1.396, 10.38, 12.551], [8.02, 5.456, 12.996], [9.688, 1.945, 13.385], [9.98, 6.447, 5.37], [6.136, 0.586, 11.681], [4.756, 4.007, 8.52], [4.188, 9.418, 12.527], [0.583, 4.335, 8.86], [7.185, 9.999, 9.581], [4.061, 8.286, 11.323], [0.914, 9.46, 9.11], [7.845, 2.907, 6.633], [0.989, 8.815, 12.177], [2.264, 10.16, 9.69], [8.814, 4.104, 6.112], [8.344, 1.584, 5.798], [6.611, 7.559, 8.429], [1.002, 4.284, 5.716], [5.262, 9.753, 6.788], [1.362, 9.98, 6.596], [8.335, 0.04, 6.32], [10.143, 5.045, 6.211], [6.87, 0.898, 10.318], [5.351, 8.254, 6.165], [4.653, 2.31, 14.936], [0.055, 0.789, 12.654], [2.798, 0.661, 8.424], [8.286, 1.116, 13.731], [10.355, 7.664, 12.323], [9.774, 3.351, 12.605], [9.176, 7.733, 6.009], [5.084, 4.227, 6.95], [10.095, 8.07, 7.305], [2.203, 3.553, 6.542], [0.196, 9.522, 7.661], [6.27, 3.27, 6.382], [4.989, 9.603, 8.375], [5.386, 10.446, 12.923], [9.394, 0.018, 7.575], [8.25, 1.702, 10.537], [4.732, 3.08, 9.796], [2.123, 1.965, 6.237], [1.779, 6.82, 15.902], [2.129, 10.455, 13.994], [5.71, 1.85, 9.597], [6.756, 10.362, 6.659], [8.835, 9.25, 5.391], [3.636, 6.881, 11.94], [6.459, 9.455, 13.624], [10.26, 2.956, 9.032], [2.582, 0.539, 6.824], [6.294, 7.138, 6.882], [3.162, 8.876, 10.114], [7.734, 7.048, 6.201], [3.832, 1.509, 16.106], [8.385, 4.316, 10.305], [10.214, 1.139, 16.11], [3.764, 3.565, 14.418], [1.726, 8.424, 16.262], [2.075, 0.429, 11.125], [10.331, 5.324, 7.813], [3.936, 3.486, 11.045], [0.851, 4.88, 10.374], [8.742, 2.92, 9.565], [5.008, 1.198, 13.825], [3.7, 4.014, 6.134], [6.097, 8.819, 9.291], [8.721, 2.222, 20.924], [1.758, 7.307, 23.102], [5.256, 0.624, 24.63], [0.008, 0.938, 22.803], [5.254, 3.432, 24.568], [3.452, 7.622, 19.01], [8.759, 2.057, 23.097], [2.705, 10.197, 15.984], [8.753, 7.571, 20.971], [1.756, 0.625, 24.625], [3.398, 3.488, 20.463], [5.88, 2.955, 15.857], [5.259, 8.685, 24.576], [5.259, 7.308, 23.106], [2.027, 5.964, 17.317], [1.783, 10.092, 20.518], [3.509, 9.973, 24.201], [1.708, 7.568, 20.97], [0.009, 9.975, 24.199], [1.774, 2.233, 20.917], [3.507, 0.939, 22.81], [8.758, 5.872, 24.627], [5.253, 5.871, 24.629], [7.012, 8.716, 22.624], [1.63, 1.008, 19.006], [0.007, 6.191, 22.808], [8.795, 1.043, 19.163], [5.27, 7.576, 20.927], [1.756, 5.871, 24.623], [3.507, 6.192, 22.807], [1.754, 3.432, 24.562], [7.007, 6.192, 22.814], [5.251, 2.629, 20.861], [3.501, 3.461, 22.612], [0.005, 4.721, 24.192], [5.121, 10.091, 20.266], [0.007, 8.712, 22.621], [1.813, 4.789, 20.749], [0.045, 3.68, 20.508], [3.504, 4.721, 24.193], [5.256, 2.057, 23.1], [0.02, 2.351, 19.017], [7.655, 8.646, 15.648], [7.009, 9.974, 24.205], [3.856, 5.055, 19.227], [1.756, 2.056, 23.094], [6.974, 9.062, 20.411], [1.761, 8.683, 24.571], [8.756, 3.433, 24.566], [0.002, 3.462, 22.609], [1.735, 6.269, 19.352], [5.279, 6.588, 18.966], [10.464, 8.97, 20.483], [10.389, 10.251, 18.799], [7.006, 3.466, 22.614], [7.008, 0.942, 22.816], [8.759, 8.684, 24.579], [10.457, 7.567, 18.995], [7.29, 2.622, 18.702], [7.006, 4.722, 24.198], [7.094, 3.514, 20.516], [3.493, 8.947, 20.49], [6.65, 5.205, 19.561], [8.762, 0.626, 24.627], [8.659, 6.174, 19.43], [8.75, 10.093, 20.726], [8.467, 5.785, 17.423], [7.078, 7.688, 18.93], [1.169, 1.011, 16.799], [3.516, 8.715, 22.62], [10.497, 5.134, 19.106], [8.759, 7.311, 23.107], [3.02, 6.317, 14.974], [10.248, 2.266, 14.911], [9.271, 5.174, 11.823], [3.644, 4.395, 16.74], [8.762, 4.723, 20.831], [8.295, 9.693, 14.258], [8.978, 1.581, 17.045], [7.192, 10.375, 18.749], [0.451, 6.21, 12.815], [7.949, 3.743, 16.668], [5.324, 7.547, 15.06], [4.467, 9.262, 15.889], [9.643, 7.955, 16.787], [0.25, 6.51, 15.523], [3.088, 10.326, 18.155], [3.208, 2.463, 18.731], [2.487, 5.016, 12.391], [5.188, 0.922, 18.212], [9.814, 10.173, 15.472], [9.278, 8.439, 13.339], [5.236, 6.132, 16.981], [9.416, 7.063, 11.148]]}, "structure_after_r2SCAN": {"cell_angstrom": [10.5, 10.5, 30.0], "elements": "O O O O O Si O Si O O O O Si O Si O Si O Si O O O O Si O Si Si Si O Si O O O Si O Si Si O Si Si O O Si O O Si O Si O O O O O O O Si Si O O O O Si O O O O O O Si O O Si O Hf O O O O Hf Hf O O Hf O O Hf O O Hf O Hf O O O O O Hf O Hf O O O O O O O Hf O O O Hf Hf Hf O O Hf O Hf Hf O O O Hf Hf Hf O O O O O O Hf Hf Hf O O Hf O O O O O O Hf O O Nb La O Nb O O O La La O La O O O La La O O O O", "tags": "0001011101010110011000000001011011100000001011011100110001011111101111011222212112112211212122221211222212212112211212122211112221121112111112121111111111111111111111", "positions_angstrom": [[1.98, 3.914, 8.13], [7.871, 2.614, 8.248], [5.545, 5.747, 6.752], [5.547, 8.263, 10.686], [4.013, 0.08, 6.172], [1.306, 10.431, 12.461], [7.967, 5.486, 12.902], [9.581, 2.002, 13.2], [9.98, 6.447, 5.37], [5.966, 0.647, 11.544], [4.756, 4.007, 8.52], [4.056, 9.466, 12.463], [0.583, 4.335, 8.86], [7.201, 9.996, 9.573], [4.034, 8.295, 11.295], [0.914, 9.46, 9.11], [7.845, 2.907, 6.633], [0.92, 8.866, 12.096], [2.262, 10.161, 9.673], [8.814, 4.104, 6.112], [8.344, 1.584, 5.798], [6.611, 7.559, 8.429], [1.002, 4.284, 5.716], [5.262, 9.753, 6.788], [1.362, 9.98, 6.596], [8.335, 0.04, 6.32], [10.143, 5.045, 6.211], [6.837, 0.916, 10.251], [5.351, 8.254, 6.165], [4.403, 2.414, 14.752], [-0.038, 0.837, 12.501], [2.798, 0.661, 8.424], [8.162, 1.189, 13.508], [10.278, 7.721, 12.214], [9.734, 3.398, 12.42], [9.176, 7.733, 6.009], [5.084, 4.227, 6.95], [10.095, 8.07, 7.305], [2.203, 3.553, 6.542], [0.196, 9.522, 7.661], [6.27, 3.27, 6.382], [4.989, 9.603, 8.375], [5.231, 10.537, 12.805], [9.394, 0.018, 7.575], [8.206, 1.728, 10.531], [4.736, 3.056, 9.772], [2.123, 1.965, 6.237], [1.557, 6.896, 15.69], [2.008, 10.553, 13.905], [5.709, 1.846, 9.462], [6.756, 10.362, 6.659], [8.835, 9.25, 5.391], [3.662, 6.897, 11.95], [6.314, 9.556, 13.484], [10.26, 2.956, 9.032], [2.582, 0.539, 6.824], [6.294, 7.138, 6.882], [3.141, 8.858, 10.07], [7.734, 7.048, 6.201], [3.594, 1.645, 15.946], [8.338, 4.359, 10.21], [10.0, 1.232, 15.934], [3.474, 3.617, 14.187], [1.55, 8.496, 16.054], [2.061, 0.468, 11.075], [10.331, 5.324, 7.813], [3.947, 3.44, 11.029], [0.836, 4.91, 10.345], [8.734, 2.938, 9.558], [4.837, 1.298, 13.682], [3.7, 4.014, 6.134], [6.103, 8.823, 9.292], [8.407, 2.349, 20.687], [1.438, 7.438, 22.859], [4.936, 0.755, 24.386], [-0.312, 1.068, 22.56], [4.934, 3.562, 24.324], [3.145, 7.741, 18.768], [8.439, 2.188, 22.854], [2.5, 10.296, 15.89], [8.435, 7.7, 20.732], [1.436, 0.755, 24.382], [3.089, 3.626, 20.232], [5.607, 3.137, 15.629], [4.939, 8.815, 24.333], [4.939, 7.439, 22.863], [1.746, 6.044, 17.11], [1.459, 10.227, 20.336], [3.189, 10.104, 23.958], [1.404, 7.7, 20.729], [-0.311, 10.106, 23.956], [1.462, 2.367, 20.685], [3.187, 1.07, 22.566], [8.438, 6.003, 24.384], [4.933, 6.002, 24.386], [6.692, 8.847, 22.381], [1.33, 1.147, 18.83], [-0.313, 6.322, 22.564], [8.499, 1.158, 18.937], [4.95, 7.702, 20.686], [1.436, 6.002, 24.38], [3.187, 6.322, 22.564], [1.434, 3.562, 24.319], [6.687, 6.323, 22.571], [4.942, 2.744, 20.592], [3.181, 3.592, 22.369], [-0.315, 4.851, 23.949], [4.834, 10.218, 20.082], [-0.313, 8.842, 22.378], [1.504, 4.916, 20.518], [-0.271, 3.811, 20.272], [3.184, 4.852, 23.95], [4.936, 2.188, 22.857], [-0.288, 2.479, 18.792], [7.484, 8.76, 15.46], [6.689, 10.105, 23.962], [3.579, 5.184, 19.023], [1.436, 2.187, 22.85], [6.676, 9.184, 20.186], [1.441, 8.813, 24.328], [8.436, 3.564, 24.323], [-0.318, 3.593, 22.366], [1.434, 6.391, 19.136], [4.98, 6.72, 18.757], [10.158, 9.099, 20.256], [10.098, 10.377, 18.588], [6.686, 3.596, 22.371], [6.688, 1.073, 22.573], [8.439, 8.814, 24.336], [10.157, 7.688, 18.776], [7.012, 2.753, 18.458], [6.686, 4.853, 23.955], [6.79, 3.639, 20.277], [3.176, 9.095, 20.224], [6.342, 5.334, 19.347], [8.442, 0.756, 24.384], [8.335, 6.298, 19.206], [8.446, 10.226, 20.506], [8.184, 5.906, 17.189], [6.771, 7.815, 18.701], [0.942, 1.12, 16.65], [3.196, 8.846, 22.376], [10.186, 5.266, 18.889], [8.439, 7.441, 22.864], [2.805, 6.37, 14.79], [10.096, 2.349, 14.735], [9.211, 5.248, 11.716], [3.391, 4.488, 16.556], [8.447, 4.847, 20.596], [8.162, 9.771, 14.063], [8.724, 1.666, 16.813], [6.895, 10.498, 18.532], [0.375, 6.269, 12.689], [7.717, 3.858, 16.406], [5.083, 7.7, 14.918], [4.289, 9.445, 15.805], [9.43, 8.017, 16.559], [0.04, 6.596, 15.278], [2.83, 10.434, 18.062], [2.879, 2.622, 18.5], [2.435, 5.012, 12.318], [4.923, 1.099, 18.084], [9.648, 10.263, 15.294], [9.162, 8.481, 13.201], [4.967, 6.238, 16.772], [9.356, 7.128, 11.021]]}, "run_times": ["melt and quench of 2 cells with the learned potential PET-MAD, 64 runs (166 atoms): 2,450 to 6,468 s each on 4 vCPUs (AMD EPYC, Intel Xeon).", "r²SCAN relaxation, 128 runs (166 atoms): 124 to 1,191 s each on 16 vCPUs (AMD EPYC, Intel Xeon).", "HSE06 single point, 4 runs (166 atoms): 526 to 824 s each on 16 vCPUs (AMD EPYC, Intel Xeon)."]}